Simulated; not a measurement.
{"formula": "La7Mg", "space_group": "Fm-3m", "property": "electric field gradients and quadrupole couplings", "method": {"name": "r²SCAN", "program": "dft", "known_error": "In our tests on 74 crystals, 83 quadrupole couplings of various elements lay typically 10% from the measured ones, and within 25% four times in five, though small ones can be far off."}, "notes": ["The gradients are for atoms at rest. Vzz is the tensor's principal value of largest size. A coupling is the size of eQVzz/h, for the isotope's tabulated quadrupole moment Q (Stone, IAEA, INDC(NDS)-0833, 2021). A site's number counts its element's sites in the structure's order."], "structure": {"cell": {"a": 10.384}, "sites": [["La", "4a", 0, 0, 0], ["La", "24d", 0, 0.25, 0.25], ["Mg", "4b", 0.5, 0.5, 0.5]], "relaxed_in": "r²SCAN", "starting_structure": "a calculated one from the Alexandria database"}, "values": {"sites": {"La1": {"Vzz_1e21_V_per_m2": 0.0}, "La2": {"Vzz_1e21_V_per_m2": -7.24, "asymmetry": 0.03, "Vzz_axis": "along ⟨110⟩ (towards a neighbouring Mg)", "isotope": "139La", "quadrupole_coupling_size_MHz": 36.1, "highest_NQR_line_MHz": 7.73}, "Mg": {"Vzz_1e21_V_per_m2": 0.0}}}, "ground_state": {"method": "r²SCAN", "program": "dft", "energy_above_hull_meV_per_atom": 16, "magnetic_order": "none"}, "run_times": {"this_property": ["r²SCAN single point with electric field gradients, 2 runs (8 atoms): 12 s (9×9×9 k-mesh) and 18 s (11×11×11 k-mesh) on 4 vCPUs (AMD EPYC)."]}}